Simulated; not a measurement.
{"formula": "La5InSe8", "space_group": "I-4", "property": "refractive index and optical absorption", "method": {"name": "r²SCAN+rVV10 by independent particles, moved to HSE06's gap, without excitons, local fields, phonons or spin–orbit coupling", "program": "dft", "known_error": "In our tests on 54 crystals with direct gaps over 1.2 eV, it missed the refractive index measured below the gap by 3% on average, while Abbe numbers were about a quarter too high, and absorption near the edge was often only half the measured."}, "notes": ["r²SCAN+rVV10 misplaces the f levels of La, so the transitions from or to them are unreliable.", "The onsets share the error of HSE06's gap. In our tests on 150 semiconductors to which it gave 1 to 4 eV, HSE06 missed the measured gap by 0.3 eV on average, and was up to about 1 eV too narrow in ionic ones.", "Coordinates of k are in the reciprocal axes of the conventional cell."], "caution": "The crystal's structure or ground state is in some doubt; see the notes after the results.", "structure": {"cell": {"a": 9.14, "c": 9.047}, "sites": [["La", "2a", 0, 0, 0], ["La", "8g", 0.1323, 0.248, 0.6203], ["In", "2c", 0, 0.5, 0.25], ["Se", "8g", 0.075, 0.3196, 0.9396], ["Se", "8g", 0.0769, 0.1666, 0.2998]], "relaxed_in": "r²SCAN+rVV10", "starting_structure": "a guess, made by putting other elements into another crystal's structure, and relaxing or resizing it with learned potentials"}, "values": {"refractive_index_at_long_wavelengths": 3.0, "electronic_permittivity": 9.0, "refractive_index_at_589_nm": 3.32, "refractive_index_at_589_nm_by_polarisation": {"across c": 3.32, "along c": 3.31}, "birefringence_at_long_wavelengths": 0.052, "birefringence_at_589_nm": 0.013, "abbe_number": null, "onset_of_direct_absorption_at_1_per_μm_eV": 1.85, "onset_above_band_gap_eV": 0.59, "onset_of_direct_absorption_at_10_per_μm_eV": 2.01, "direct_absorption_at_589_nm_per_μm": 8.9, "efficiency_of_an_ideal_solar_cell_0.5_μm_thick_by_direct_absorption_percent": 17.5}, "ground_state": {"method": "r²SCAN+rVV10", "program": "dft", "energy_above_hull_meV_per_atom": 16, "magnetic_order": "none"}, "notes_on_the_results": {"notes": ["Every transition is moved up by 0.37 eV, which makes the least direct gap 1.67 eV, as in HSE06. The band gap in HSE06 is 1.26 eV, and without phonons nothing is absorbed between the two.", "The transition across r²SCAN+rVV10's least direct gap, at a point near k = (0.46, 0.43, 0), is weak: its Kane energy 2|p|²/m is 0.07 eV, as a mean over polarisations (0.03 across c and 0.14 along c). The first transition at that point whose mean Kane energy is 1 eV or more lies 2.01 eV higher.", "Some polarisation reaches 1 per μm at 1.75 eV, and at 1.86 eV all of them do, a spread of 0.11 eV. By axis, it is first reached at 1.86 eV across c and 1.75 eV along c.", "Up to 9 eV, the mean ε₂, smoothed, has a peak of 13 at 4.4 eV.", "Light of 589 nm lies above the direct gap, so the index there is the real part of a complex one, which we haven't tested and which can change fast with the wavelength. The mean index doesn't rise from 656 nm to 486, where it is 3.58 and 3.51, so it has no Abbe number.", "Sunlight (AM1.5G) offers 37.2 mA/cm² above the band gap of 1.26 eV, of which a film 500 nm thick on a mirror, with no reflection at its front, absorbs 20.1 by direct transitions. With only the radiative loss of a perfect absorber with that gap, a film's efficiency would be 17.5%. With so indirect a gap a real film also absorbs with a phonon's help, as silicon does, and could be far more efficient.", "The remaining notes are on the crystal's structure and ground state.", "At its size, the gap in r²SCAN+rVV10 is typically 20 to 40% too narrow, by our tests, and can be under half the real one."]}, "run_times": {"this_property": ["HSE06 single point with band energies (14 atoms, 45 k-points, bands at 4 k-points): 1.8 min on 16 vCPUs (AMD EPYC).", "r²SCAN+rVV10 single point with independent-particle optics, 2 runs (14 atoms, 96 k-points): 67 s (1 k-point for the optics, 82 empty bands) and 14 min (128 empty bands) on 4 vCPUs (AMD EPYC).", "Together these used 89 vCPU-minutes."]}}